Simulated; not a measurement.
{"formula": "Hf2Pt2GaBi", "space_group": "I-42d", "property": "effective masses", "method": {"name": "r²SCAN without spin–orbit coupling or phonons, as the bare bands' conductivity masses, averaged over each edge's carriers at 300 K", "program": "The DFT code and BoltzTraP2 26.3.1", "known_error": "In our tests against HSE06 with spin–orbit coupling, r²SCAN's mean masses were 8% off for the electrons of 12 semiconductors and 13% off for the holes of nine, which were mostly too light."}, "notes": ["A carrier's mass is the harmonic mean over directions.", "The distance to the next band is the least at one k-point, among the states within 0.1 eV of the edge.", "Spin–orbit coupling on its heavy atoms can change the masses markedly.", "The remaining notes are on the crystal's structure and ground state.", "In an intermetallic compound, boride, carbide or silicide of a transition metal, the gap in r²SCAN can be too wide as well as too narrow.", "With spin–orbit coupling a gap in r²SCAN is usually too narrow, so it needn't be nearer the real one than the gap without."], "structure": {"cell": {"a": 6.331, "c": 12.597}, "sites": [["Hf", "8c", 0, 0, 0.244], ["Pt", "8d", 0.2352, 0.25, 0.125], ["Ga", "4a", 0, 0, 0], ["Bi", "4b", 0, 0, 0.5]], "relaxed_in": "r²SCAN", "starting_structure": "a calculated one from the Open Quantum Materials Database"}, "values": {"electron_mass_mₑ": 0.75, "electron_masses_by_direction_mₑ": {"in the ab plane": 0.63, "along c": 1.2}, "electron_density_of_states_mass_mₑ": 0.78, "effective_density_of_conduction_states_at_300_K_per_cm3": 1.7e+19, "conduction_bottom_at": "Γ", "distance_to_the_next_conduction_band_eV": 0.29, "hole_mass_mₑ": 0.71, "hole_density_of_states_mass_mₑ": 2.1, "effective_density_of_valence_states_at_300_K_per_cm3": 7.4e+19, "valence_top_at": "Γ", "distance_to_the_next_valence_band_eV": 0.0}, "ground_state": {"method": "r²SCAN", "program": "dft", "energy_above_hull_meV_per_atom": 9, "magnetic_order": "none"}, "run_times": {"this_property": ["r²SCAN single point with band energies (12 atoms, 5×5×5 k-mesh, bands at 27 k-points): 45 s on 4 vCPUs (Intel Xeon).", "r²SCAN single point with band energies, 5 runs (12 atoms, 5×5×5 k-mesh): from 26 s (bands at 135 k-points) to 56 s (bands at 320 k-points) on 16 vCPUs (AMD EPYC), summing to 3.4 min.", "BoltzTraP2, band interpolation and Boltzmann transport (12 atoms, 7 bands, 638 irreducible k-points): 16 s on 4 vCPUs (AMD EPYC).", "Together these used 58 vCPU-minutes."]}}